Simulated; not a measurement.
{"formula": "Bi4Ti3O12", "space_group": "Pc", "property": "infrared spectrum", "method": {"name": "r²SCAN, from the harmonic vibrations at Γ and the Born charges", "program": "dft", "known_error": "In our tests of r²SCAN on 200 measured infrared and Raman lines of 41 crystals, half of the frequencies were within 1.6% and nine in ten within 7%, soft ones worst, but no intensity was compared with a measurement."}, "notes": ["By symmetry, the optical modes are 55A′ + 56A″, seen in both Raman and infrared spectra.", "The lines are at their harmonic, transverse frequencies. Stability away from Γ wasn't calculated. Only some are described one by one, mostly the strongest. Intensities are areas, averaged over directions and for a mole of the formula as it's written. A relative one has the largest as 100. Brackets give the direction of the field that is absorbed. Only the main shares of the kinetic energy are given. A line with no motion named may still stretch bonds.", "r²SCAN can greatly overstate the polar distortion of a salt of Pb or Bi, and the frequencies and the static permittivity may then be well off.", "The values leave out spin–orbit coupling.", "The remaining notes are on the crystal's structure and ground state.", "With spin–orbit coupling a gap in r²SCAN is usually too narrow, so it needn't be nearer the real one than the gap without."], "caution": "Some of these results are doubtful; see the notes after them.", "structure": {"cell": {"a": 16.788, "b": 5.411, "c": 5.464, "beta": 99.34}, "sites": [["Bi", "2a", 0, 0.227, 0], ["Bi", "2a", 0.154, 0.2712, 0.5817], ["Bi", "2a", 0.446, 0.2465, 0.7438], ["Bi", "2a", 0.7114, 0.25, 0.8806], ["Ti", "2a", 0.3226, 0.2508, 0.2317], ["Ti", "2a", 0.5814, 0.2524, 0.3575], ["Ti", "2a", 0.8346, 0.2521, 0.4901], ["O", "2a", 0.0782, 0.4896, 0.8176], ["O", "2a", 0.0784, 0.01, 0.3177], ["O", "2a", 0.2183, 0.3041, 0.1861], ["O", "2a", 0.3347, 0.0352, 0.5379], ["O", "2a", 0.3585, 0.4839, 1.0007], ["O", "2a", 0.4656, 0.1856, 0.3481], ["O", "2a", 0.5661, 0.4634, 0.6677], ["O", "2a", 0.6004, 0.0265, 0.1247], ["O", "2a", 0.6984, 0.3228, 0.4673], ["O", "2a", 0.8, 0.0281, 0.2179], ["O", "2a", 0.8276, 0.4516, 0.8028], ["O", "2a", 0.9397, 0.1909, 0.5528]], "relaxed_in": "r²SCAN", "starting_structure": "a calculated one from the Materials Project"}, "values": {"infrared_active_lines": 111, "strongest_line_cm-1": 242, "its_intensity_km_per_mol": 3999, "total_intensity_km_per_mol": 30360, "highest_polar_longitudinal_frequency_cm-1": 864, "lines": [{"frequency_cm-1": 34, "symmetry": "A″ (∥ b)", "relative_intensity": 2, "raman_active": true, "kinetic_energy": "Bi 88%"}, {"frequency_cm-1": 100, "symmetry": "A″ (∥ b)", "relative_intensity": 31, "raman_active": true, "kinetic_energy": "O 45%, Bi 42%"}, {"frequency_cm-1": 130, "symmetry": "A′ (⊥ b)", "relative_intensity": 27, "raman_active": true, "kinetic_energy": "O 49%, Bi 30%, Ti 21%"}, {"frequency_cm-1": 242, "symmetry": "A″ (∥ b)", "relative_intensity": 100, "raman_active": true, "kinetic_energy": "O 54%, Ti 44%"}, {"frequency_cm-1": 255, "symmetry": "A″ (∥ b)", "relative_intensity": 28, "raman_active": true, "kinetic_energy": "Ti 54%, O 44%"}, {"frequency_cm-1": 278, "symmetry": "A′ (⊥ b)", "relative_intensity": 85, "raman_active": true, "kinetic_energy": "O 61%, Ti 37%"}, {"frequency_cm-1": 371, "symmetry": "A′ (⊥ b)", "relative_intensity": 71, "raman_active": true, "kinetic_energy": "O 64%, Ti 35%"}, {"frequency_cm-1": 547, "symmetry": "A″ (∥ b)", "relative_intensity": 27, "raman_active": true, "kinetic_energy": "O 97%", "motion": "stretches Ti–O"}, {"frequency_cm-1": 792, "symmetry": "A′ (⊥ b)", "relative_intensity": 30, "raman_active": true, "kinetic_energy": "O 77%, Ti 23%", "motion": "stretches Ti–O"}, {"frequency_cm-1": 852, "symmetry": "A′ (⊥ b)", "relative_intensity": 3, "raman_active": true, "kinetic_energy": "O 75%, Ti 25%", "motion": "stretches Ti–O"}], "all_absorbing_lines_cm-1": [34, 34, 43, 49, 51, 58, 64, 67, 71, 72, 74, 74, 78, 78, 92, 99, 100, 104, 106, 110, 124, 130, 132, 137, 143, 144, 148, 150, 162, 167, 177, 182, 184, 187, 194, 199, 201, 211, 212, 219, 220, 227, 233, 235, 239, 242, 253, 255, 255, 268, 269, 271, 272, 278, 289, 291, 295, 303, 311, 313, 321, 327, 329, 329, 336, 353, 355, 357, 369, 370, 371, 374, 381, 385, 390, 391, 399, 400, 404, 409, 416, 438, 441, 444, 458, 459, 465, 479, 484, 486, 492, 508, 511, 516, 519, 530, 543, 547, 554, 558, 560, 586, 609, 649, 656, 682, 774, 791, 792, 817, 852], "their_relative_intensities": [2, 2, 13, 0, 1, 1, 0, 0, 0, 0, 0, 7, 1, 0, 0, 15, 31, 1, 0, 5, 3, 27, 17, 0, 6, 2, 2, 0, 1, 1, 6, 1, 0, 3, 0, 0, 3, 4, 0, 0, 0, 14, 2, 0, 9, 100, 6, 8, 28, 2, 6, 8, 10, 85, 0, 0, 1, 15, 1, 13, 0, 0, 2, 5, 9, 2, 1, 0, 10, 0, 71, 17, 1, 0, 0, 0, 3, 1, 0, 0, 0, 0, 3, 8, 4, 0, 0, 1, 0, 21, 0, 5, 12, 4, 1, 0, 2, 27, 0, 3, 24, 0, 6, 10, 5, 4, 0, 0, 30, 0, 3]}, "ground_state": {"method": "r²SCAN", "program": "dft", "energy_above_hull_meV_per_atom": 0, "magnetic_order": "none"}, "notes_on_the_results": {"notes": ["The second strongest line, at 278 cm⁻¹, is 85% as strong as the strongest, so a small error could make them change places.", "The Born charges, as means over directions and each element's atoms, are 4.80 for Bi, 5.67 for Ti and −3.02 for O.", "The remaining notes are on the crystal's structure and ground state.", "The ground state's band edges weren't searched for again with spin–orbit coupling, so its gap with that may be too wide.", "Without spin–orbit coupling, a wide gap in r²SCAN of an oxide of Bi is typically within about 10% of the measured edge of absorption."]}, "run_times": {"this_property": ["r²SCAN DFPT Γ-point phonons, permittivity and Born charges with their ground state (38 atoms, 40 k-points, 96-point k-mesh for the field's response in a reduced basis): 58 min on 16 vCPUs (AMD EPYC)."]}}